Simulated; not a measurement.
{"formula": "Ba2AgO2Cl", "space_group": "R-3m", "property": "refractive index and optical absorption", "method": {"name": "r²SCAN+rVV10 by independent particles, moved to HSE06's gap, without excitons, local fields, phonons or spin–orbit coupling", "program": "dft", "known_error": "In our tests on 54 crystals with direct gaps over 1.2 eV, it missed the refractive index measured below the gap by 3% on average, while Abbe numbers were about a quarter too high, and absorption near the edge was often only half the measured."}, "notes": ["Coordinates of k are in the reciprocal axes of the conventional cell.", "The remaining notes are on the crystal's structure and ground state.", "r²SCAN+rVV10 puts Cu's and Ag's filled d levels too high, so such a compound's gap is typically 0.8 to 1.5 eV too narrow, and can close."], "values": {"refractive_index_at_long_wavelengths": 1.87, "electronic_permittivity": 3.51, "refractive_index_at_589_nm": 1.93, "refractive_index_at_589_nm_by_polarisation": {"across c": 1.94, "along c": 1.9}, "birefringence_at_long_wavelengths": 0.036, "birefringence_at_589_nm": 0.047, "abbe_number": 22, "onset_of_direct_absorption_at_1_per_μm_eV": 4.13, "onset_above_band_gap_eV": 0.1, "onset_of_direct_absorption_at_10_per_μm_eV": 4.25, "direct_absorption_at_589_nm_per_μm": 0, "efficiency_of_an_ideal_solar_cell_0.5_μm_thick_by_direct_absorption_percent": 0.0}, "structure": {"cell": {"a": 4.23, "c": 29.702}, "sites": [["Ag", "3a", 0, 0, 0], ["Ba", "6c", 0, 0, 0.2416], ["O", "6c", 0, 0, 0.068], ["Cl", "3b", 0, 0, 0.5]], "relaxed_in": "r²SCAN+rVV10", "starting_structure": "a calculated one, made by putting other elements into a structure from the Materials Project or the Crystallography Open Database and relaxing it with the learned potential PET-OMat"}, "ground_state": {"method": "r²SCAN+rVV10", "program": "dft", "energy_above_hull_meV_per_atom": 21, "magnetic_order": "none"}, "notes_on_the_results": {"notes": ["Every transition is moved up by 1.03 eV, which makes the least direct gap 4.06 eV, as in HSE06. The band gap in HSE06 is 4.03 eV, and without phonons nothing is absorbed between the two.", "The transition across r²SCAN+rVV10's least direct gap, at the zone-boundary point k = (0.5, 0, 0.5), is weak: its Kane energy 2|p|²/m is 0.06 eV, as a mean over polarisations (0.10 across c and 0.00 along c). The first transition at that point whose mean Kane energy is 1 eV or more lies 0.70 eV higher.", "Some polarisation reaches 1 per μm at 4.11 eV, and at 4.19 eV all of them do, a spread of 0.08 eV. By axis, it is first reached at 4.11 eV across c and 4.19 eV along c.", "Up to 11 eV, the mean ε₂, smoothed by 0.1 eV, has 5 peaks, of which the lowest in energy and the most prominent are 4.2 at 5.1 eV, 3.7 at 6.3 eV, 4.2 at 8.6 eV and 3.7 at 10.7 eV.", "The onsets share the error of HSE06's gap. In our tests on crystals other than halides to which it gave 4 to 6 eV, HSE06 missed 14 measured band gaps by 0.4 eV on average, nearly always too narrow, and 28 edges of absorption by as much, either way."]}, "run_times": {"this_property": ["HSE06 single point with band energies (6 atoms, 49 k-points, bands at 3 k-points): 16 s on 16 vCPUs (Intel Xeon).", "r²SCAN+rVV10 single point with independent-particle optics (6 atoms, 121 k-points, 68 bands, k·p interpolation between the k-points): 18 s on 4 vCPUs (Intel Xeon).", "r²SCAN+rVV10 single point with independent-particle optics (6 atoms, 121 k-points, 1 k-point for the optics, 23 empty bands): 12 s on 4 vCPUs (Intel Xeon).", "Together these used 6.3 vCPU-minutes."]}}